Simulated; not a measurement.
{"formula": "Ag4V2O7", "space_group": "Pbca", "property": "relaxed structure and ground state", "method": {"name": "PBE", "program": "dft", "in_general": "The crystal is relaxed with density functional theory in a plane-wave PAW code, using PBE, a GGA functional, with spin. DFT starts from a learned potential's guess (PET-MAD or PET-OMat) where that lies near the starting structure, and from the starting structure too where the guess goes far. A few collinear magnetic orders are tried wherever a moment survives, and the relaxation keeps the starting symmetry unless such an order lowers it. All this is at 0 K, for perfectly ordered crystals, without zero-point energy, spin–orbit coupling, a Hubbard U or long-range dispersion forces."}, "caution": "Some of these results are doubtful; see the notes after them.", "values": {"volume_Å3_per_atom": 15.84, "density_g_per_cm3": 5.2, "formation_energy_eV_per_atom": -1.316, "band_gap_eV": 1.17, "least_direct_gap_eV": 1.17, "magnetic_order": "none"}, "structure": {"cell": {"a": 11.523, "b": 15.1, "c": 18.939}, "sites": [["Ag", "8c", -0.0207, 0.1916, 0.0919], ["Ag", "8c", 0.0033, 0.5807, 0.9064], ["Ag", "8c", -0.025, 0.12, 0.4293], ["Ag", "8c", -0.0108, 0.1239, 0.9116], ["Ag", "8c", 0.2449, 0.0622, 0.7006], ["Ag", "8c", 0.226, 0.0469, 0.3413], ["Ag", "8c", 0.2199, 0.1519, 0.8434], ["Ag", "8c", 0.2059, 0.1985, 0.1685], ["V", "8c", 0.0237, 0.7144, 0.7428], ["V", "8c", -0.0185, 0.0707, 0.2459], ["V", "8c", 0.2211, 0.0691, 1.0099], ["V", "8c", 0.2683, 0.6531, 0.5087], ["O", "8c", 0.0671, 0.0127, 0.7002], ["O", "8c", 0.0631, 0.6759, 0.2139], ["O", "8c", 0.0758, 0.5647, 0.3364], ["O", "8c", 0.0755, 0.7961, 0.3257], ["O", "8c", 0.0924, 0.6379, 0.6886], ["O", "8c", 0.1574, 0.7777, -0.0029], ["O", "8c", 0.0879, 0.1177, 0.0061], ["O", "8c", 0.1262, 0.2077, 0.7558], ["O", "8c", 0.2061, 0.613, 0.0804], ["O", "8c", 0.1526, 0.1436, 0.4307], ["O", "8c", 0.2032, 0.5456, 0.5283], ["O", "8c", 0.1299, 0.071, 0.2389], ["O", "8c", 0.1473, 0.1844, 0.5787], ["O", "8c", 0.2025, 0.577, 0.9308]], "relaxed_in": "PBE", "starting_structure": "a measured one from the Crystallography Open Database", "before_relaxation": {"space_group": "Pbca", "cell": {"a": 10.89, "b": 13.925, "c": 18.82}, "sites": [["Ag", "8c", 0.0009, 0.1409, 0.0898], ["Ag", "8c", 0.0018, 0.6235, 0.9165], ["Ag", "8c", 0.0091, 0.1146, 0.4176], ["Ag", "8c", 0.009, 0.1303, 0.9141], ["Ag", "8c", 0.2228, 0.1011, 0.6733], ["Ag", "8c", 0.2485, 0.1221, 0.3294], ["Ag", "8c", 0.2493, 0.1295, 0.8355], ["Ag", "8c", 0.2488, 0.1576, 0.161], ["V", "8c", 0.0142, 0.7493, 0.743], ["V", "8c", 0.0174, 0.0166, 0.2421], ["V", "8c", 0.2451, 0.0032, 0.9981], ["V", "8c", 0.2446, 0.7291, 0.5012], ["O", "8c", 0.01, 0.0818, 0.7089], ["O", "8c", 0.032, 0.622, 0.2105], ["O", "8c", 0.065, 0.5067, 0.3347], ["O", "8c", 0.085, 0.74, 0.324], ["O", "8c", 0.095, 0.6945, 0.6786], ["O", "8c", 0.127, 0.6926, 0.0009], ["O", "8c", 0.132, 0.0846, 0.0049], ["O", "8c", 0.144, 0.2381, 0.7584], ["O", "8c", 0.159, 0.5031, 0.0694], ["O", "8c", 0.168, 0.232, 0.4251], ["O", "8c", 0.168, 0.6114, 0.5003], ["O", "8c", 0.172, 0.0289, 0.2271], ["O", "8c", 0.172, 0.2333, 0.5783], ["O", "8c", 0.179, 0.5078, 0.9175]]}}, "measured": ["The calculation began from the structure of COD 1007100 (Masse et al., Acta Crystallographica C (39,1983-), 1983)."], "notes_on_the_results": {"notes": ["Relaxed Ag₄V₂O₇: space group Pbca, 208 atoms in the primitive cell, 15.84 Å³ per atom, 5.20 g/cm³", "Neighbours: Ag1 has 5 O at 2.31 to 2.70 Å and 1 Ag at 2.99 Å. Ag2 has 4 O at 2.34 to 2.55 Å and 2 Ag at 3.08 and 3.18 Å [AgO₄, all to one side, with angles of 79 to 136°]. Ag3 has 5 O (2 at 2.08 to 2.10 and 3 at 2.87 to 3.20 Å, the nearest two 172° apart) and 2 Ag at 3.08 and 3.18 Å [1 more O at 3.41 Å]. Ag4 has 4 O (2 at 2.12 to 2.13 and 2 at 2.76 to 2.84 Å, the nearest two 173° apart) and 1 Ag at 2.99 Å [AgO₄, with angles of 60 to 173°; 1 more O at 3.34 Å]. Ag5 has 4 O (2 at 2.18 to 2.21 and 2 at 2.58 to 2.79 Å, the nearest two 167° apart) and 2 Ag at 3.04 and 3.15 Å [AgO₄, with angles of 79 to 167°; 1 more O at 3.16 Å]. Ag6 has 4 O at 2.26 to 2.54 Å and 2 Ag at 3.07 and 3.15 Å [AgO₄, with angles of 87 to 130°]. Ag7 has 3 O (1 at 2.15, 1 at 2.20 and 1 at 2.51 Å, the nearest two 171° apart) and 3 Ag (1 at 2.99, 1 at 3.04 and 1 at 3.07 Å). Ag8 has 5 O at 2.34 to 2.82 Å and 1 Ag at 2.99 Å. V1, V2, V3 and V4 have 4 O at 1.67 to 1.84 Å [VO₄ tetrahedron, angles 106 to 115°]. O1, O3, O5, O7 and O9 have 1 V at 1.70 to 1.74 Å and 2 Ag at 2.10 to 2.43 Å. O2 has 2 V at 1.80 and 1.84 Å (127° apart) and 2 Ag at 2.82 and 2.87 Å. O4, O12, O13 and O14 have 1 V at 1.69 to 1.74 Å and 3 Ag at 2.20 to 2.70 Å. O6 has 1 V at 1.67 Å and 2 Ag at 2.35 and 2.84 Å. O8 has 1 V at 1.73 Å and 3 Ag (1 at 2.15, 1 at 2.36 and 1 at 2.79 Å). O10 has 1 V at 1.74 Å and 2 Ag at 2.08 and 2.39 Å. O11 has 2 V at 1.78 and 1.83 Å (141° apart) and 1 Ag at 2.76 Å. The shortest Ag–V distance is 3.23 Å and V–V 3.25 Å.", "DFT ends in this structure from the starting structure. From a learned potential's guess it ends with 208 of the 208 atoms over 0.15 Å from their places here, by up to 1.26 Å for O, in a cell that is strained by up to 4%. That is 7 meV lower for all 208 atoms together, though on another k-mesh.", "Formation energy: −1.316 eV per atom, from fcc Ag (space group Fm-3m), bcc V (space group Im-3m) and O₂ molecules.", "Magnetism: no moments. No lower state came from starting with parallel or opposed spins.", "Band gap (PBE): 1.17 eV, direct, at Γ."]}, "run_times": {"this_calculation": ["The learned potential PET-OMat, first guess at the structure, which DFT may not use (208 atoms): 1.9 min on 4 vCPUs (AMD EPYC).", "PBE single point, 7 runs (208 atoms): from 62 s (4 k-points, light settings) to 4.1 min (4 k-points, spin-polarised) on 16 vCPUs, summing to 21 min.", "PBE relaxation, 4 runs (208 atoms): from 88 s (2 k-points, 2 steps) to 9.3 min (4 k-points, 16 steps) on 16 vCPUs (AMD EPYC), summing to 20 min.", "PBE single point with band energies, 2 runs (208 atoms, 4 k-points): 2.5 min (bands at 5 k-points) and 4.8 min (bands at 20 k-points) on 16 vCPUs (Intel Xeon).", "Together these used 13 vCPU-hours."]}}